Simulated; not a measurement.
{"formula": "SrRuPF", "space_group": "P4/nmm", "property": "Mössbauer parameters", "of": {"nucleus": "99Ru"}, "method": {"name": "r²SCAN", "program": "dft", "known_error": "In our tests its isomer shifts missed 11 measured ones by 0.06 mm/s on average, of a range of 1.9."}, "notes": ["The parameters are for atoms at rest. Velocities are for the γ ray of 89.4 keV. The coupling is eQVzz, for the excited level's tabulated quadrupole moment Q of +231 mb (Stone, IAEA, INDC(NDS)-0833, 2021).", "The isomer shift is against Ru metal, from the density at the nucleus by a straight line that is fitted to the measured shifts of 11 sites. Four of those are complex ions, which we calculated in salts of our own choice. We haven't compared this nucleus's calculated couplings with measured ones."], "structure": {"origin_choice": 2, "cell": {"a": 4.027, "c": 8.62}, "sites": [["Sr", "2c", 0.25, 0.25, 0.3354], ["Ru", "2a", 0.75, 0.25, 0], ["P", "2c", 0.25, 0.25, 0.8648], ["F", "2b", 0.75, 0.25, 0.5]], "relaxed_in": "r²SCAN", "starting_structure": "a calculated one from the Alexandria database"}, "values": {"sites": {"Ru": {"isomer_shift_mm_per_s": -0.37, "quadrupole_coupling_mm_per_s": 0.4, "Vzz_1e21_V_per_m2": 5.17, "asymmetry": 0, "Vzz_axis": "along c"}}}, "ground_state": {"method": "r²SCAN", "program": "dft", "energy_above_hull_meV_per_atom": 0, "magnetic_order": "none"}, "notes_on_the_results": {"notes": ["By Löwdin's projections, Ru's d orbitals hold 7.51 electrons, and dxy + dx²−y² − (dxz + dyz)/2 − dz² is −0.30, with z along the axis of Vzz. These counts move charge from anions to cations, so they compare only between sites with like neighbours, and to about 0.03 electron. A positive imbalance makes Vzz more positive, but uneven p orbitals, which aren't counted, often outweigh it."]}, "run_times": {"this_property": ["r²SCAN single point with electric field gradients (8 atoms, 2,800 k-points): 13 s on 16 vCPUs (AMD EPYC).", "r²SCAN single point with electric field gradients (8 atoms, 1,280 k-points): 16 s on 4 vCPUs (AMD EPYC).", "r²SCAN single point (8 atoms, 576 k-points): 15 s on 4 vCPUs (AMD EPYC).", "Together these used 5.5 vCPU-minutes."]}}